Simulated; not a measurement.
{"formula": "Y2AuAl6Si4", "space_group": "R-3m", "property": "electric field gradients and quadrupole couplings", "method": {"name": "r²SCAN", "program": "dft", "known_error": "These runs use's own PAW data, which differ from the ground state's."}, "notes": ["The gradients are for atoms at rest. Vzz is the tensor's principal value of largest size. A coupling is the size of eQVzz/h, for the isotope's tabulated quadrupole moment Q (Stone, IAEA, INDC(NDS)-0833, 2021). A site's number counts its element's sites in the structure's order.", "Spin–orbit coupling is left out, which can move the gradients at and beside Au. In our tests it moved some heavy elements' by next to nothing, and Bi's in Bi₂Se₃ by over half."], "values": {"sites": {"Y": {"Vzz_1e21_V_per_m2": -0.1, "asymmetry": 0.0}, "Au": {"Vzz_1e21_V_per_m2": 7.85, "asymmetry": 0.0, "Vzz_axis": "along c (towards a neighbouring Al)", "isotope": "197Au", "quadrupole_coupling_size_MHz": 104, "highest_NQR_line_MHz": 51.9}, "Al1": {"Vzz_1e21_V_per_m2": -1.07, "asymmetry": 0.0, "isotope": "27Al", "quadrupole_coupling_size_MHz": 3.79, "highest_NQR_line_MHz": 1.14}, "Al2": {"Vzz_1e21_V_per_m2": -0.32, "asymmetry": 0.0, "isotope": "27Al", "quadrupole_coupling_size_MHz": 1.13, "highest_NQR_line_MHz": 0.338}, "Al3": {"Vzz_1e21_V_per_m2": 1.19, "asymmetry": 0.0, "isotope": "27Al", "quadrupole_coupling_size_MHz": 4.22, "highest_NQR_line_MHz": 1.26}, "Si1": {"Vzz_1e21_V_per_m2": -0.74, "asymmetry": 0.0}, "Si2": {"Vzz_1e21_V_per_m2": -1.27, "asymmetry": 0.0}}}, "structure": {"cell": {"a": 4.182, "c": 50.526}, "sites": [["Y", "6c", 0, 0, 0.4343], ["Au", "3a", 0, 0, 0], ["Al", "6c", 0, 0, 0.0514], ["Al", "6c", 0, 0, 0.1852], ["Al", "6c", 0, 0, 0.3171], ["Si", "6c", 0, 0, 0.1354], ["Si", "6c", 0, 0, 0.2664]], "relaxed_in": "r²SCAN", "starting_structure": "a calculated one, made by putting other elements into a structure from the Materials Project or the Crystallography Open Database and relaxing it with the learned potential PET-OMat"}, "ground_state": {"method": "r²SCAN", "program": "dft", "energy_above_hull_meV_per_atom": 0, "magnetic_order": "none"}, "notes_on_the_results": {"notes": ["By Löwdin's projections in the DFT code, Au's d orbitals hold 9.47 electrons, and dxy + dx²−y² − (dxz + dyz)/2 − dz² is +0.01, with z along the axis of Vzz. These counts move charge from anions to cations, so they compare only between sites with like neighbours, and to about 0.03 electron. A positive imbalance makes Vzz more positive, but uneven p orbitals, which aren't counted, often outweigh it.", "The gradient at Au is less sure than the known error says. Those of linear gold(I) were 11 to 38% too small, and those of square-planar gold(III) up to 1.9 mm/s off, most of all where the measured one is near zero.", "At Y, Al1, Al2, Al3, Si1 and Si2, a coarser mesh of k-points may change the gradient by up to a quarter, or by 0.04 × 10²¹ V/m² where it is small."]}, "run_times": {"this_property": ["r²SCAN single point with electric field gradients (13 atoms, 675 k-points): 62 s on 4 vCPUs (Intel Xeon).", "r²SCAN single point with electric field gradients on a coarser k-mesh as a check (13 atoms, 361 k-points): 39 s on 4 vCPUs (Intel Xeon).", "r²SCAN single point (13 atoms, 361 k-points): 19 s on 4 vCPUs (AMD EPYC).", "Together these used 8.0 vCPU-minutes."]}}